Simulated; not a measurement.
{"formula": "Ba2AgOsO6", "space_group": "I4/m", "property": "electric field gradients and quadrupole couplings", "method": {"name": "r²SCAN", "program": "dft", "known_error": "These runs use the DFT code's usual PAW data, as the ground state did."}, "notes": ["The gradients are for atoms at rest. Vzz is the tensor's principal value of largest size. A coupling is the size of eQVzz/h, for the isotope's tabulated quadrupole moment Q (Stone, IAEA, INDC(NDS)-0833, 2021). A site's number counts its element's sites in the structure's order.", "Spin–orbit coupling is left out, which can move the gradients at and beside Os. In our tests it moved some heavy elements' by next to nothing, and Bi's in Bi₂Se₃ by over half.", "We haven't compared a gradient at Os with measurement, so the known error doesn't cover it.", "The gradient at Os depends on how its open d shell is filled, which spin–orbit coupling, left out here, can change. In our tests on four salts of Fe with nearly degenerate d orbitals, the splittings were mostly 1.6 to 3 times too large.", "The remaining notes are on the crystal's structure and ground state.", "The magnetic orders were compared without spin–orbit coupling, which is strong on Os, and can change which is lowest.", "r²SCAN can choose the wrong magnetic order, or give one to a crystal that really has none."], "caution": "Some of these results are doubtful; see the notes after them.", "values": {"sites": {"Ag": {"Vzz_1e21_V_per_m2": -2.31, "asymmetry": 0.56}, "Ba": {"Vzz_1e21_V_per_m2": -8.75, "asymmetry": 0.4, "isotope": "137Ba", "quadrupole_coupling_size_MHz": 49.9, "highest_NQR_line_MHz": 25.6}, "Os": {"Vzz_1e21_V_per_m2": 22.2, "asymmetry": 0.55, "Vzz_axis": "at right angles to c", "isotope": "189Os", "quadrupole_coupling_size_MHz": 462, "highest_NQR_line_MHz": 243}, "O1": {"Vzz_1e21_V_per_m2": 5.31, "asymmetry": 0.95, "isotope": "17O", "quadrupole_coupling_size_MHz": 3.28, "highest_NQR_line_MHz": 0.876}, "O2": {"Vzz_1e21_V_per_m2": 5.25, "asymmetry": 0.67, "isotope": "17O", "quadrupole_coupling_size_MHz": 3.25, "highest_NQR_line_MHz": 0.908}}}, "structure": {"cell": {"a": 5.834, "c": 8.732}, "sites": [["Ag", "2a", 0, 0, 0], ["Ba", "4d", 0, 0.5, 0.25], ["Os", "2b", 0, 0, 0.5], ["O", "4e", 0, 0, 0.2805], ["O", "8h", 0.2251, 0.3325, 0]], "relaxed_in": "r²SCAN", "starting_structure": "a calculated one, made by putting other elements into a structure from the Materials Project or the Crystallography Open Database and relaxing it with the learned potential PET-OMat"}, "ground_state": {"method": "r²SCAN", "program": "dft", "energy_above_hull_meV_per_atom": 40, "magnetic_order": "antiferromagnetic"}, "notes_on_the_results": {"notes": ["By Löwdin's projections in the DFT code, Os's d orbitals hold 5.51 electrons, and dxy + dx²−y² − (dxz + dyz)/2 − dz² is +0.35, with z along the axis of Vzz. These counts move charge from anions to cations, so they compare only between sites with like neighbours, and to about 0.03 electron. A positive imbalance makes Vzz more positive, but uneven p orbitals, which aren't counted, often outweigh it.", "The gradients are those of the magnetic state, whose order, uneven filling of the orbitals or slight distortion can give a site a gradient or an asymmetry that the structure's symmetry forbids. Where it makes a site's atoms differ, the largest is given. Vzz runs from +3.26 to +5.25 at O2. An NQR line leaves out the hyperfine field of that order, which would split it.", "Where the asymmetry is near 1, Vzz's sign and axis say little.", "The remaining notes are on the crystal's structure and ground state.", "In its magnetic order, a distortion strains the crystal by up to 1.0% and shifts atoms by up to 0.02 Å, which is averaged out in the structure that is given.", "Without a U, the gap in r²SCAN of a compound with moments on an open d shell can be several times too narrow."]}, "run_times": {"this_property": ["r²SCAN single point with electric field gradients (20 atoms, 288 k-points, spin-polarised): 1.9 min on 16 vCPUs (Intel Xeon).", "r²SCAN single point (20 atoms, 288 k-points, spin-polarised): 1.8 min on 16 vCPUs (Intel Xeon).", "Together these used 60 vCPU-minutes."]}}